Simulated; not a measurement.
{"material": "amorphous Hf₆₈Zr₂₃Al₉ oxide", "nominal_atomic_percent": {"Al": 3.05, "Hf": 23.01, "O": 66.16, "Zr": 7.78}, "how_its_cells_were_made": "The learned potential PET-MAD-S 1.6 cooled 6 melts of about 100 atoms (starting temperature 4200 to 4500 K) at 92 to 99 K/ps, with its pressure corrected to DFT's, to 45% of their starting temperature, and then to 300 K in a few ps. VASP, in r²SCAN+rVV10 without spin, then relaxed each glass's atoms and volume at 0 K. Springs kept the hot anions from pairing. So fast a quench leaves more disorder than a real glass has, and the composition may really crystallise or unmix.", "cell": "Number 1 of 6. One cell's values scatter about the glass's.", "atoms_in_the_cell": {"Al": 2, "Hf": 23, "O": 65, "Zr": 8}, "structure": {"method": "A learned potential's quench, last relaxed in r²SCAN+rVV10 by our DFT code.", "cubic_cell_side_angstrom": 10.713, "positions_angstrom": {"Al": [[4.89, 5.29, 8.66], [10.18, 7.27, 8.39]], "Hf": [[4.06, 0.21, 1.98], [3.89, 2.01, 7.99], [2.21, 5.79, 9.84], [3.81, 3.14, 0.82], [1.55, 5.03, 6.6], [3.34, 2.9, 4.71], [4.71, 9.21, 9.93], [0.57, 1.82, 6.56], [8.17, 8.29, 3.49], [0.29, 7.32, 4.55], [9.27, 4.08, 5.42], [5.87, 6.05, 0.91], [10.24, 7.25, 1.15], [2.0, 9.9, 8.29], [9.25, 3.68, 1.03], [9.98, 1.37, 3.18], [9.03, 1.1, 9.54], [7.35, 3.68, 8.6], [5.17, 7.77, 3.73], [1.36, 4.49, 2.56], [7.87, 8.83, 10.23], [7.13, 0.36, 2.08], [2.4, 8.07, 2.04]], "O": [[1.89, 6.95, 5.9], [3.18, 5.68, 7.87], [6.37, 9.57, 3.46], [5.55, 10.13, 0.93], [0.64, 10.66, 9.61], [1.41, 8.77, 3.79], [6.42, 5.01, 9.74], [0.02, 3.68, 6.93], [7.56, 4.64, 1.47], [0.38, 8.67, 7.8], [9.42, 7.42, 9.99], [5.56, 6.64, 7.47], [4.84, 1.48, 6.34], [1.32, 6.48, 2.82], [3.0, 9.56, 0.7], [7.23, 1.75, 8.83], [0.4, 10.55, 5.82], [4.18, 5.98, 10.2], [4.15, 7.02, 2.05], [2.74, 9.49, 6.4], [3.69, 9.26, 3.25], [6.68, 1.46, 3.95], [9.68, 2.13, 5.02], [9.74, 1.1, 7.61], [3.95, 0.86, 3.99], [7.61, 4.45, 4.33], [5.39, 1.83, 1.74], [5.11, 8.89, 5.76], [8.8, 10.44, 3.1], [5.06, 4.38, 1.77], [0.64, 5.93, 8.42], [1.92, 4.45, 4.6], [1.57, 7.17, 0.27], [2.17, 4.35, 0.58], [7.51, 10.07, 6.18], [8.85, 9.89, 8.82], [1.03, 0.51, 2.88], [0.48, 9.02, 1.41], [2.84, 1.34, 0.83], [7.98, 4.51, 6.87], [3.95, 0.15, 8.99], [2.89, 3.16, 2.72], [2.04, 1.18, 7.79], [8.68, 7.66, 7.48], [10.4, 3.44, 2.88], [4.08, 3.29, 9.53], [4.47, 6.4, 5.08], [8.02, 0.04, 0.29], [1.77, 1.68, 4.96], [7.01, 7.2, 5.08], [2.79, 3.34, 6.73], [6.63, 6.97, 2.63], [5.51, 4.04, 7.44], [10.26, 1.61, 0.81], [10.49, 5.21, 1.0], [9.59, 6.92, 3.1], [3.27, 8.3, 8.73], [9.52, 8.56, 5.06], [5.18, 3.82, 4.52], [9.02, 3.31, 9.78], [8.46, 8.38, 1.41], [6.28, 9.22, 8.68], [6.15, 7.77, 10.62], [10.42, 5.66, 5.51], [8.18, 2.2, 2.15]], "Zr": [[5.87, 0.2, 5.23], [6.12, 5.18, 5.72], [1.07, 0.16, 0.79], [9.54, 9.8, 6.84], [6.51, 3.39, 2.91], [6.83, 8.23, 6.94], [2.18, 10.4, 4.63], [3.63, 7.57, 6.69]]}}, "density": {"method": "The volume that VASP's r²SCAN+rVV10 gave after the learned potential's quench.", "known_error": "It was 4% from the measured density (root mean square) in 45 oxide glasses and dense films.", "g_per_cm3": 8.01}, "thermal_conductivity": {"method": "Calculated by the harmonic theory of Allen and Feldman, in r²SCAN+rVV10 without spin, by our plane-wave PAW DFT code. That relaxed the cell's atoms again at its volume, to 0.003 eV/Å, and found its force constants by perturbation theory, at 500 eV and Γ. They were interpolated to 4×4×4 wavevectors, with the long-ranged forces of the Born charges. A mode's diffusivity sums its couplings to the others by the heat flux, and we gave that sum's delta function a Gaussian's standard deviation of 1.2 meV, which is four spacings of the lower half of the modes. The modes have Bose–Einstein statistics, and the structure is frozen at every temperature. Anharmonicity, the long free paths of sound waves, any electrons' heat and a film's interfaces are left out.", "known_error": "It usually reads low, and it failed its check on films. For about 55 bulk oxide glasses at room temperature, it gave a median 0.8 of the measured value, and 0.65 to 1.1 for eight in ten. About a quarter of those were measured as diffusivities, which we multiplied by our own heat capacities. For 19 oxide and nitride films the median was 0.8 too, but that range was 0.5 to 1.6, and it predicted the changes between one laboratory's films no better than assuming none. In–Zn and In–Ga–Zn oxides read 0.45 to 0.75, and no oxide of Hf or Zr could be checked. Other temperatures are nearly unchecked, and the cold values can be much lower still, as Si₃N₄'s was at 100 K.", "at_300_k_w_per_m_k": 0.847, "along_x_y_and_z_at_300_k_w_per_m_k": [0.846, 0.828, 0.867], "by_temperature_w_per_m_k": {"100 K": 0.4, "150 K": 0.565, "200 K": 0.69, "250 K": 0.781, "300 K": 0.847, "400 K": 0.93, "500 K": 0.976, "600 K": 1.0}}, "dielectric_response": {"method": "Perturbation theory in r²SCAN+rVV10 by our DFT code, on a shifted 2×2×2 mesh, with the ions' part from the harmonic modes at Γ. One soft mode can dominate that part in a cell.", "known_error": "These weren't themselves checked against measurements. In 356 oxide cells both constants were a median 2% above those of a method in VASP, whose static constant erred by about 25% against measured oxides. That one was 1.6 to 1.8 times too high for five of nine films with much La or Zr, and only 0.4 to 0.6 of the four highest measured constants, those of Nb₂O₅, SrTa₂O₆, LaLuO₃ and a bismuth borate.", "electronic_dielectric_constant": 4.3, "static_dielectric_constant": 19.3, "mean_born_charges_e": {"Al": 3.13, "Hf": 4.98, "O": -2.49, "Zr": 5.1}}, "run_times": ["r²SCAN+rVV10 relaxation, perturbation theory with a field and Allen–Feldman sums in our DFT code (98 atoms): 823 s on 16 vCPUs (AMD EPYC)."]}